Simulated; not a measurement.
{"formula": "CuF2", "space_group": "C2/m", "property": "refractive index and optical absorption", "method": {"name": "r²SCAN by independent particles, moved to HSE06's gap, without excitons, local fields, phonons or spin–orbit coupling", "program": "dft", "known_error": "We have no test on magnets, and in our tests on 54 other crystals with direct gaps over 1.2 eV, it missed the refractive index measured below the gap by 3% on average."}, "notes": ["The onsets share the error of HSE06's gap. In our tests on 44 magnetic insulators of 3d metals, HSE06 missed the measured gap, mostly an edge of absorption, by 0.7 eV on average, and was usually too wide.", "The remaining notes are on the crystal's structure and ground state.", "r²SCAN can choose the wrong magnetic order, or give one to a crystal that really has none."], "caution": "Some of these results are doubtful; see the notes after them.", "values": {"refractive_index_at_long_wavelengths": 1.65, "electronic_permittivity": 2.71, "refractive_index_at_589_nm": 1.68, "refractive_index_at_589_nm_by_polarisation": {"at 7° from c": 1.67, "along b": 1.67, "nearly perpendicular to the bc plane": 1.7}, "birefringence_at_long_wavelengths": 0.041, "birefringence_at_589_nm": 0.038, "abbe_number": 25, "onset_of_direct_absorption_at_1_per_μm_eV": 4.18, "onset_above_band_gap_eV": 0.18, "onset_of_direct_absorption_at_10_per_μm_eV": 4.37, "direct_absorption_at_589_nm_per_μm": 0, "efficiency_of_an_ideal_solar_cell_0.5_μm_thick_by_direct_absorption_percent": 0.0}, "structure": {"cell": {"a": 4.874, "b": 9.337, "c": 4.423, "beta": 90.06}, "sites": [["Cu", "2a", 0, 0, 0], ["Cu", "4h", 0, 0.3374, 0.5], ["F", "4i", 0.3134, 0, 0.7514], ["F", "8j", 0.184, 0.1657, 0.2601]], "relaxed_in": "r²SCAN", "starting_structure": "a calculated one from the Alexandria database"}, "ground_state": {"method": "r²SCAN", "program": "dft", "energy_above_hull_meV_per_atom": 57, "magnetic_order": "antiferromagnetic"}, "notes_on_the_results": {"notes": ["Every transition is moved up by 3.24 eV, which makes the least direct gap 4.04 eV, as in HSE06. The band gap in HSE06 is 3.99 eV, and without phonons nothing is absorbed between the two.", "The transition across r²SCAN's least direct gap is forbidden or nearly so: its Kane energy 2|p|²/m is under 0.01 eV. No transition at that point up to 3.0 eV higher has a mean Kane energy of 1 eV.", "Some polarisation reaches 1 per μm at 4.12 eV, and at 4.33 eV all of them do, a spread of 0.20 eV. The first polarisation lies along b and the last at 33° from a, 90° apart.", "Up to 11 eV, the mean ε₂, smoothed by 0.1 eV, has peaks of 2.2 at 4.6 eV, 1.8 at 5.2 eV, 1.8 at 6.3 eV and 2.1 at 9.0 eV.", "The shift exceeds the gap that it corrects, so the strength of the absorption near the edge is uncertain. Where that absorption is strong, the index is uncertain too, even at long wavelengths. In a magnet one shift for all transitions is crude, and those within an ion's own shell, which colour many such crystals, are missing.", "The remaining notes are on the crystal's structure and ground state.", "The crystal's relaxation began in space group P-31m with 9 atoms in the primitive cell, and didn't keep that symmetry.", "The crystal lies 57 meV per atom above another structure of this formula, a measured one (COD 1533167) in space group P2_1/c.", "Against the structure on which the magnetic orders were first compared, the lowest one's relaxation strains the crystal by up to 6.1% and shifts atoms by up to 0.10 Å.", "Without a U, the gap in r²SCAN of a compound with moments on an open d shell can be several times too narrow."]}, "run_times": {"this_property": ["HSE06 single point with band energies (18 atoms, 48 k-points, bands at 5 k-points, spin-polarised): 58 s on 16 vCPUs (Intel Xeon).", "r²SCAN single point with independent-particle optics (18 atoms, 180 k-points, 90-point k-mesh for the optics, 147 bands, k·p interpolation between the k-points, spin-polarised): 52 s on 16 vCPUs (Intel Xeon).", "r²SCAN single point with independent-particle optics (18 atoms, 180 k-points, 1 k-point for the optics, 23 empty bands, spin-polarised): 39 s on 16 vCPUs (Intel Xeon).", "Together these used 40 vCPU-minutes."]}}